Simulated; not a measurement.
{"formula": "K3Au3Sb2", "space_group": "R-3m", "property": "point defect", "of": {"defect": "interstitial H"}, "method": {"name": "r²SCAN+rVV10 supercell at one k-point, searched from several starting structures in PBEsol, corrected for its size, and set against HSE06's band edges", "program": "VASP 6.6.1, with our DFT code for the band edges and the permittivity, and pydefect 0.10.1 for the correction", "known_error": "Hydrogen's levels were 0.07 eV from measured ones on average in eight semiconductors; formation energies were 0.5 eV off for Schottky and Frenkel pairs, nearly all in halides, and a like calculation of neutral oxygen vacancies was 0.8 eV off."}, "notes": ["Charges from +1 to −1 were calculated, in a supercell of 48 atoms whose images lie 11.8 Å apart. There, at one mean-value k-point, away from Γ, VASP relaxed eleven defect structures with PBEsol, and then, with r²SCAN+rVV10, the best at each charge that the defect held. A relaxation stops, often at its first step in the second functional, once it is predicted to gain under 4 meV more in the first or 8 meV in the second, and that gain is counted. One that runs out of steps may have up to 50 meV left. The size correction (after Kumagai and Oba) uses a static permittivity of 14.5 to 17.2 by axis.", "H₂ is taken as no richer than at 1000 K and 1 bar, and all else is at 0 K.", "The remaining notes are on the crystal's structure and ground state.", "Without spin–orbit coupling, a narrow gap in r²SCAN+rVV10 of a compound of Sb, Te, Hg or Tl can be too wide as well as too narrow.", "With spin–orbit coupling a gap in r²SCAN+rVV10 is usually too narrow, so it needn't be nearer the real one than the gap without."], "caution": "Some of these results are doubtful; see the notes after them.", "values": {"host_band_gap_eV": 1.39, "stable_charges": [1, 0, -1], "transition_levels": [{"charges": "+1/0", "above_valence_band_eV": 1.03, "below_conduction_band_eV": 0.37}, {"charges": "0/-1", "above_valence_band_eV": 1.14, "below_conduction_band_eV": 0.26}], "formation_energy_with_fermi_level_at_valence_band_top_eV": {"+1": 0.74, "0": 1.76, "-1": 2.9}, "formation_energy_with_fermi_level_in_mid_gap_eV": 1.44, "growth_for_these_energies": {"favours_the_defect": "most", "chemical_potentials_from_elements_at_0_K_eV": {"H": -0.71}, "in_equilibrium_with": ["H₂ gas at 1000 K and 1 bar"]}, "unpaired_electrons": {"+1": 0, "0": 1, "-1": 0}, "capture_of_a_carrier": {"charge_before": 0, "captures": "hole", "zero_phonon_line_eV": 1.03, "relaxation_energy_eV": 0.42, "mean_phonon_energy_meV": null, "huang_rhys_factor": null, "classical_barrier_to_nonradiative_capture_eV": null, "emission_peak_if_radiative_eV": 0.61, "emission_width_at_300_K_eV": 0.39}}, "structure": {"cell": {"a": 6.154, "c": 21.542}, "sites": [["K", "3a", 0, 0, 0], ["K", "6c", 0, 0, 0.4204], ["Au", "9d", 0.5, 0, 0.5], ["Sb", "6c", 0, 0, 0.2599]], "relaxed_in": "r²SCAN+rVV10", "starting_structure": "a measured one from the Crystallography Open Database"}, "ground_state": {"method": "r²SCAN+rVV10", "program": "our DFT code", "energy_above_hull_meV_per_atom": 0, "magnetic_order": "none"}, "notes_on_the_results": {"notes": ["Aligned by the mean electrostatic potential, HSE06's valence-band top lies 0.21 eV below r²SCAN+rVV10's, and its conduction-band bottom 0.06 eV above r²SCAN+rVV10's, whose gap is 1.12 eV with the supercell's settings. These values leave out spin–orbit coupling, which narrows the ground state's gap by 0.31 eV. Unless it is said below, a deep level stays put while those edges move, so its depth changes by that edge's shift.", "At a charge of +1, it has 1 Sb at 1.79 Å, and one Au atom has moved 1.0 Å off its site. At a charge of 0, with one unpaired electron and 44% of the atoms' spin on two Au and one H, it has 2 Au at 1.80 Å and 1 K at 2.62 Å. At a charge of −1, it has 2 Au at 1.85 Å and 2 K at 2.50 to 2.76 Å.", "At a charge of 0 the defect can capture a hole from the valence-band top, which frees 1.03 eV. The atoms then rearrange, by 15.7 amu^½ Å in mass-weighted distance, and give 0.42 eV to phonons, so the emission peaks at 0.61 eV. Of that relaxation, 0.05 eV is the correction for the cell's size, mostly for the ions' polarisation beyond it. The motion and its forces are only those within the cell. An atom moves by 1.5 Å or more, so that distance is too long if a like site lies nearer. By the forces that set off that motion, the phonons' mean energy is 48 meV, and so the Huang–Rhys factor is 8.7. That makes the band 0.33 eV wide at half its height in the cold, and 0.39 eV at 300 K. The two states' parabolas cross 0.22 eV up, which is the classical barrier to capture without light. Any error in HSE06's gap passes into these energies. One pair of parabolas doesn't describe so long a move, so the phonons' energy, the Huang–Rhys factor and the barrier can't be trusted. In our tests in GaN, this method's emission peaks were 0.15 to 0.9 eV too low.", "The charge 0 is stable by only 0.05 eV, which is within this method's error, so it may not be stable at all. Only its likeliest places were calculated, so a lower one may have been missed. Only the nearest neighbours are listed, so longer bonds may be left out."]}, "run_times": {"this_property": ["Our DFT code, r²SCAN single point, 2 runs (8 atoms): 7 s (50 k-points) and 10 s (196 k-points) on 4 vCPUs (AMD EPYC).", "Our DFT code, r²SCAN single point with band energies, 2 runs (8 atoms, 50 k-points): 9 s (bands at 26 k-points) and 13 s (bands at 48 k-points) on 4 vCPUs (AMD EPYC).", "Our DFT code, HSE06 single point with band energies (8 atoms, 108 k-points, bands at 2 k-points): 86 s on 16 vCPUs (Intel Xeon).", "Our DFT code, r²SCAN single point with band energies (8 atoms, 108 k-points, bands at 4 k-points): 8 s on 4 vCPUs (Intel Xeon).", "Our DFT code, r²SCAN DFPT Γ-point phonons, permittivity and Born charges with their ground state (8 atoms, 108 k-points, 7×7×7 k-mesh for the density and further k-points of its own for the field's response): 2.6 min on 16 vCPUs (Intel Xeon).", "pydefect, finite-size charge corrections, 13 runs: 2 to 3 s each on 4 vCPUs, summing to 31 s.", "Its runs, timed or not, include those on the perfect crystal, and any on an element, but not those behind its hull of competing phases."]}}